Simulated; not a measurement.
{"formula": "Cs3AuGe4", "space_group": "Pmmn", "property": "orbital make-up of the electronic states", "method": {"name": "r²SCAN, with Löwdin's projections of the states", "program": "our DFT code", "known_error": "In our tests on 61 crystals, our DFT code and VASP agreed within 0.05 eV on a centre and 1 point on a share nine times in ten, but another choice of orbitals often changes a share by 10 to 60% of itself, and typically moves a centre by 0.1 eV, or by 0.3 for an early metal's d and 0.7 for a metal's p."}, "notes": ["Our DFT code projects the states on free atoms' orbitals, made orthogonal by Löwdin's method, and our own script averages over energy, so counts and shares are approximate.", "A shell's centre is the mean energy of the middle 80% of its filled states, over all its element's atoms, and its marks are the means around their 10% and 90% points. Its count includes its share of the bonds, so a formally empty shell has one too.", "Energies are from the valence-band top, and states are counted down to −12 eV, or −17 for Cs 5p, Ge 4s and Ge 4p. A shell may have gaps between its marks, so its centre is a mean and needn't be a level. Weight in a distant band can pull a mark far out, and the centre too.", "The shares of the highest filled and the lowest empty state are means over any states that are degenerate with them. Those within 0.3 eV can differ, since a flatter band nearby can outweigh that state.", "The rest of the states lies in shells that aren't named, such as most elements' outer s, or in no orbital, as between the atoms. Most metals' empty p shells aren't projected on, so their neighbours' counts and shares take in part of that weight.", "The empty d shell of Cs isn't projected on, so the other atoms' shares take in part of that weight.", "These states are calculated without spin–orbit coupling, which would split Au 5d and Cs 5p.", "The remaining notes are on the crystal's structure and ground state.", "In an intermetallic compound, boride, carbide or silicide of a transition metal, the gap in r²SCAN can be too wide as well as too narrow.", "With spin–orbit coupling a gap in r²SCAN is usually too narrow, so it needn't be nearer the real one than the gap without."], "structure": {"origin_choice": 2, "cell": {"a": 7.268, "b": 13.158, "c": 6.162}, "sites": [["Cs", "2a", 0.25, 0.25, 0.0675], ["Cs", "4e", 0.25, 0.0159, 0.6572], ["Au", "2b", 0.25, 0.75, 0.8027], ["Ge", "4e", 0.25, 0.6461, 0.1658], ["Ge", "4f", 0.5636, 0.25, 0.564]], "relaxed_in": "r²SCAN", "starting_structure": "a measured one from the Crystallography Open Database"}, "values": {"filled_shells": {"Cs 5p": {"electrons_per_atom": 6.0, "centre_eV": -9.6, "lower_mark_eV": -10.0, "upper_mark_eV": -9.3}, "Au 5d": {"electrons_per_atom": 9.7, "centre_eV": -3.95, "lower_mark_eV": -5.1, "upper_mark_eV": -3.1}, "Ge 4s": {"electrons_per_atom": 1.6, "centre_eV": -7.08, "lower_mark_eV": -11.3, "upper_mark_eV": -2.2}, "Ge 4p": {"electrons_per_atom": 2.9, "centre_eV": -1.91, "lower_mark_eV": -7.6, "upper_mark_eV": -0.3}}, "shares_within_0.3_eV_of_the_valence_band_top_percent": {"Ge 4p": 81, "Au 5d": 9, "Ge 4s": 4, "the rest": 6}, "shares_within_0.3_eV_of_the_conduction_band_bottom_percent": {"Ge 4p": 57, "Ge 4s": 2, "Au 5d": 2, "the rest": 39}, "shares_of_the_highest_filled_state_percent": {"Ge 4p": 76, "Au 5d": 13, "Ge 4s": 6, "the rest": 4}, "shares_of_the_lowest_empty_state_percent": {"Ge 4p": 59, "Au 5d": 3, "Ge 4s": 1, "the rest": 38}}, "ground_state": {"method": "r²SCAN", "program": "our DFT code", "energy_above_hull_meV_per_atom": 0, "magnetic_order": "none"}, "notes_on_the_results": {"notes": ["The highest energy at which Cs 5p holds most of the states is −9.27 eV, and the next band begins 1.55 eV above that."]}, "run_times": {"this_property": ["Our DFT code, r²SCAN single point with density of states (16 atoms, 48 k-points, 360-point k-mesh for the density of states): 47 s on 16 vCPUs (AMD EPYC)."]}}